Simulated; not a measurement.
{"formula": "TbPtGe", "space_group": "Pnma", "property": "plasma frequency and Fermi velocity", "method": {"name": "r²SCAN", "program": "Our DFT code and BoltzTraP2 26.3.1", "known_error": "In our tests on 28 metals, its plasma frequencies missed the measured ones by 13% in the median and were mostly too high, most of all in the magnets Fe and FeSn, at 1.7 and 2.6 times the measured."}, "notes": ["BoltzTraP2 interpolated the bands from 2655 irreducible k-points. The sums over the Fermi surface are at 300 K, without spin–orbit coupling. The plasma frequency is Drude's, unscreened. All electrons are taken to have one mean free path λ, which isn't calculated. Correlations that make electrons heavier are left out.", "The remaining notes are on the crystal's structure and ground state.", "A real form can lie above another if it is made at high pressure or temperature. DFT can also misrank two forms, as r²SCAN puts rutile above anatase, and hcp Co above bcc.", "Tb is calculated as trivalent, with its 4f electrons held in the core, so their moment and levels are left out. Its PAW file is pslibrary's, regenerated with an added f projector that was set by agreement with VASP.", "The ground state's values with spin–orbit coupling are our DFT code's without it, plus the changes that VASP finds in r²SCAN, since our DFT code can't add it with our PAW files that hold 4f electrons in the core."], "caution": "The crystal's structure or ground state is in some doubt; see the notes after the results.", "values": {"plasma_frequency_eV": 3.99, "rms_fermi_velocity_1e5_m_per_s": 5.35, "resistivity_times_mean_free_path_1e-16_ohm_m2": 17.6, "lowest_plasma_frequency_eV": 3.46, "highest_plasma_frequency_eV": 4.82, "resistivity_times_mean_free_path_along_best_axis_1e-16_ohm_m2": 12.0, "resistivity_times_mean_free_path_along_worst_axis_1e-16_ohm_m2": 25.3}, "structure": {"cell": {"a": 7.056, "b": 4.361, "c": 7.581}, "sites": [["Tb", "4c", 0.0033, 0.25, 0.2046], ["Pt", "4c", 0.2955, 0.25, 0.9164], ["Ge", "4c", 0.1895, 0.25, 0.5885]], "relaxed_in": "r²SCAN", "starting_structure": "a measured one from the Crystallography Open Database"}, "ground_state": {"method": "r²SCAN", "program": "our DFT code", "energy_above_hull_meV_per_atom": 9, "magnetic_order_without_4f_moments": "none"}, "notes_on_the_results": {"notes": ["The plasma frequency is 4.82 eV along b, 3.55 along a and 3.46 along c, with a root mean square of 3.99. On their own k-mesh, these sums have 0.41 states per eV and atom at the Fermi level.", "The resistivity times λ is 12.0 × 10⁻¹⁶ Ω m² along b, 21.1 along a and 25.3 along c, with a harmonic mean of 17.6.", "The remaining notes are on the crystal's structure and ground state.", "The crystal lies 9 meV per atom above another structure of this formula, one built by analogy with a form of SmPtGe, in space group Pmmn."]}, "run_times": {"this_property": ["Our DFT code, r²SCAN single point with band energies, 11 runs (12 atoms, 192 k-points): from 10 s (bands at 69 k-points) to 48 s (bands at 885 k-points) on 16 vCPUs (AMD EPYC), summing to 5.3 min.", "BoltzTraP2, band interpolation and Boltzmann transport, 5 runs (12 atoms, 6 bands): from 4 s (69 irreducible k-points) to 38 s (2,655 irreducible k-points) on 4 vCPUs (Intel Xeon), summing to 59 s.", "Together these used 88 vCPU-minutes."]}}